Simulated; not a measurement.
{"formula": "Y4Cu3Ga", "space_group": "R-3m", "property": "Bader charges", "method": {"name": "r²SCAN, with Bader's analysis of the density", "program": "our DFT code", "known_error": "In our tests on over 100 crystals, our DFT code's and VASP's mean charges of an element differed by 0.01 e in the median, and by about 0.3 e at most, in perchlorates, where our DFT code's match a calculation with all the electrons."}, "notes": ["Sites are numbered by element in the order of the structure's list, and are given only where an element's atoms differ by 0.05 e or more.", "A Bader charge is not an oxidation state: in a salt it's usually smaller, and in an alloy it also counts how the atoms share the space.", "Our own script averages the atoms' charges, and gives any maximum of the density on a bond between two like atoms of a non-metal or metalloid to those atoms.", "Electrons between the atoms, as in an electride, count as an atom's unless the density has a maximum there."], "values": {"mean_charges_e": {"Y": 1.51, "Cu": -1.47, "Ga": -1.65}, "charges_of_unlike_sites_e": {"Cu1": -1.59, "Cu2": -1.41}, "mean_basin_volumes_Å3": {"Y": 16.8, "Cu": 24.9, "Ga": 28.6}}, "structure": {"cell": {"a": 4.934, "c": 24.27}, "sites": [["Y", "6c", 0, 0, 0.1225], ["Y", "6c", 0, 0, 0.3728], ["Cu", "3a", 0, 0, 0], ["Cu", "6c", 0, 0, 0.2488], ["Ga", "3b", 0, 0, 0.5]], "relaxed_in": "r²SCAN", "starting_structure": "a calculated one from the Alexandria database"}, "ground_state": {"method": "r²SCAN", "program": "our DFT code", "energy_above_hull_meV_per_atom": 39, "magnetic_order": "none"}, "run_times": {"this_property": ["Our DFT code, r²SCAN single point with Bader charges (8 atoms, 500 k-points): 14 s on 4 vCPUs (AMD EPYC)."]}}